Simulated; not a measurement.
{"formula": "NaTl2WF6", "space_group": "C2/m", "property": "band gap", "method": {"name": "HSE06, without phonons or spin–orbit coupling", "program": "dft", "known_error": "In our one test on a magnet of a 4d or 5d metal HSE06's gap was about 2 eV wider than the measured one, and in 44 magnetic insulators of 3d metals it missed by 0.7 eV on average."}, "notes": ["Spin–orbit coupling, which is left out, may narrow this gap.", "In our tests on 202 insulators with thallium, it took 0.15 eV off the gap in the median, and up to 1.0.", "An atomic sphere holds only a third to three quarters of a 4d or 5d ion's spin.", "Coordinates of k are in the reciprocal axes of the conventional cell.", "The remaining notes are on the crystal's structure and ground state.", "The gap in r²SCAN+U may be too narrow, but a U on Mo or W can also open a gap in a crystal that is really a metal.", "The magnetic orders were compared without spin–orbit coupling, which is strong on W, and can change which is lowest.", "r²SCAN+U can choose the wrong magnetic order, or give one to a crystal that really has none."], "caution": "The crystal's structure or ground state is in some doubt; see the notes after the results.", "structure": {"cell": {"a": 10.566, "b": 6.09, "c": 6.115, "beta": 125.29}, "sites": [["Na", "2a", 0, 0, 0], ["Tl", "4i", 0.251, 0, 0.7516], ["W", "2d", 0, 0.5, 0.5], ["F", "4i", 0.2597, 0, 0.2765], ["F", "8j", 0.0093, 0.261, 0.7508]], "relaxed_in": "r²SCAN+U (U = 3 eV on W)", "starting_structure": "a calculated one from the Alexandria database"}, "values": {"band_gap_eV": 1.9, "gap_type": "direct", "valence_top_at": "zone-boundary point k = (1, 0, 0)", "conduction_bottom_at": "zone-boundary point k = (1, 0, 0)", "least_direct_gap_eV": 1.9, "band_gap_with_spin_orbit_eV": null, "sizes_of_the_largest_moments_within_atomic_spheres_μB": {"W": 1.48}}, "ground_state": {"method": "r²SCAN+U", "program": "dft", "energy_above_hull_meV_per_atom": 0, "band_gap_eV": 2.21, "band_gap_with_spin_orbit_eV": 1.87, "magnetic_order": "ferromagnetic", "kind_of_order_is_decided_in_this_method": false}, "notes_on_the_results": {"notes": ["Both edges belong to the majority spin.", "HSE06 with spin–orbit coupling isn't set up here for magnets. The change that the coupling makes in r²SCAN+U would leave a gap of 1.57 eV, but what it does to this partly filled shell there needn't hold in HSE06.", "The remaining notes are on the crystal's structure and ground state.", "The crystal's relaxation began in space group P2_1/c with 20 atoms in the primitive cell, and ended within 0.03 Å of the higher symmetry of space group C2/m.", "The lowest calculated mixture of competing phases rests on the fitted energy of W, with which that metal's compounds are usually off by 0.1 eV for each of its atoms, and seldom by over 0.3. Alloys and other metal-rich compounds of W are left out in r²SCAN+U, and one of them might lower the mixture.", "The magnetic order is undecided, since the lowest states are too close to rank with confidence."]}, "run_times": {"this_property": ["HSE06 single point with band energies (10 atoms, 48 k-points, bands at 4 k-points, spin-polarised): 20 s on 16 vCPUs (Intel Xeon).", "PBEsol+U single point (10 atoms, 16 k-points, spin-polarised): 5 s on 4 vCPUs (Intel Xeon).", "HSE06 single point (10 atoms, 48 k-points, spin-polarised): 23 s on 16 vCPUs (Intel Xeon).", "Together these used 12 vCPU-minutes."]}}